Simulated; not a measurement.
{"formula": "LaAlO3", "space_group": "R-3c", "property": "a dopant's or impurity's charge states, levels and formation energy", "of": {"defect": "Ag on La's site"}, "series": ["Guests on La's site in LaAlO3 (R-3c)", "Ag on La's site in different crystals"], "results": {"r²SCAN": {"method": {"name": "r²SCAN supercell at one k-point, searched from several starting structures in PBEsol, corrected for its size, and set against HSE06's band edges, with the energies of the states that are stable or nearly so from a larger supercell of 200 atoms", "program": "VASP 6.6.1 for the supercells and the alignment of the band edges, and our DFT code for the host's permittivities, gap in HSE06 and competing phases, with our own scripts for the search, the relaxations and the size correction", "known_error": "As it's run here, against 33 measured levels of 4d and 5d metals on a site (21 in Si or Ge), this method was 0.18 eV off on average, or 14% of the gap (35% at worst), and mostly too high, where guessing mid-gap is 26% off. Any that it didn't find in the gap (5) count as at its edge. That passed our mark. The tests of the method as it's run here weren't blind: the calculation, and our rules for which values count, were refined after results on those cases had been seen, though nothing was fitted to them. Localised holes have come out as much as 0.8 eV too deep, which for Zn in Ga₂O₃ was 108% of the measured depth. Formation energies were checked only for 8 interstitial 3d metals in Si, and were 0.43 eV (16%) from measured ones on average, and mostly too low.", "formation_energies": "They are VASP's, all lowered by 0.09 eV, which is our DFT code's difference from it on single points at a charge of −2, each with its own elements. That is because VASP's PAW files here are lighter."}, "values": {"host_band_gap_in_HSE06_eV": 5.32, "stable_charges": null, "transition_levels": [{"charges": "0/-1", "above_valence_band_eV": null, "below_conduction_band_eV": null}, {"charges": "-1/-2", "rests_on": "the carrier's orbital in the distorted cell without it, which avoids self-interaction", "above_valence_band_eV": 1.47, "below_conduction_band_eV": 3.85, "kind": "hole localised at the defect"}], "formation_energy_with_fermi_level_at_valence_band_top_eV": {"0": null, "-1": 4.02, "-2": 5.48}, "formation_energy_with_fermi_level_in_mid_gap_eV": 0.17, "growth_for_these_energies": {"favours_the_defect": "most", "chemical_potentials_from_elements_at_0_K_eV": {"Ag": 0.0, "La": -8.14}, "in_equilibrium_with": ["elemental Ag", "O₂ gas at 1000 K and 1 bar", "solid Al₂O₃ from the Materials Project"]}, "unpaired_electrons": {"-1": 1, "-2": 0}, "capture_of_a_carrier": {"charge_before": -1, "captures": "electron", "zero_phonon_line_eV": 3.85, "relaxation_energy_eV": 1.04, "mean_phonon_energy_meV": 56, "huang_rhys_factor": 18.5, "classical_barrier_to_nonradiative_capture_eV": 1.89, "emission_peak_if_radiative_eV": 2.81, "emission_width_at_300_K_eV": 0.64}}, "bader_charges": {"method": "Bader's partition of r²SCAN's density in our DFT code, on VASP's structures and spins, in units of e. They are usually much smaller than formal charges.", "by_the_cell's_charge": {"+2": {"guest": 1.14, "atom_that_it_replaces": 2.15, "nearest_neighbours": [{"element": "O", "count": 4, "mean_charge": -1.18, "in_the_perfect_crystal": -1.58}]}, "−2": {"guest": 0.67, "atom_that_it_replaces": 2.15, "nearest_neighbours": [{"element": "O", "count": 12, "mean_charge": -1.58, "in_the_perfect_crystal": -1.58}]}}}, "second_code": {"method": "Our DFT code repeated the stable states in r²SCAN as single points on VASP's structures and spins, with its own PAW files and its own energies of the elements. It then searched each for a lower electronic state, with the spin free and the atoms held. The structures, the band edges, any change in a larger supercell and any hydrogen-like estimate are taken from the first calculation, so those aren't checked. For a localised carrier only the closed shell at its structure was repeated, since its energy is taken from that.", "levels_above_valence_band": {"(−1/−2)": {"VASP_eV": 1.47, "dft_eV": 1.42, "difference_as_percent_of_the_gap": -0.9}}, "formation_energy_from_the_elements_in_mid_gap": {"VASP_eV": 8.39, "dft_eV": 8.3, "difference_as_percent": -1.0}, "search_by_charge": {"+2": "It found no state more than 0.05 eV lower.", "−2": "It found no state more than 0.05 eV lower."}}}, "HSE06": {"method": {"name": "HSE06 supercell at one k-point, with the atoms relaxed from where r²SCAN left them after a search in PBEsol, and also from where the other hybrid did, and corrected for its size, with r²SCAN's changes of energy in a larger supercell of 200 atoms", "program": "Our DFT code, after the semilocal runs in VASP 6.6.1, with our own scripts for the search, the relaxations and the size correction", "known_error": "As it's run here, against 33 measured levels of 4d and 5d metals on a site (21 in Si or Ge), this method was 0.12 eV off on average, or 10% of the gap (32% at worst), and mostly too high, where guessing mid-gap is 26% off. Any that it didn't find in the gap (6) count as at its edge. That passed our mark. The tests of the method as it's run here weren't blind: the calculation, and our rules for which values count, were refined after results on those cases had been seen, though nothing was fitted to them. It usually binds a localised hole less deeply than the study in r²SCAN does."}, "values": {"host_band_gap_eV": 5.48, "stable_charges": [2, 0, -1, -2], "further_charges_may_be_stable": true, "transition_levels": [{"charges": "+2/0", "above_valence_band_eV": 0.46, "below_conduction_band_eV": 5.02}, {"charges": "0/-1", "above_valence_band_eV": 0.84, "below_conduction_band_eV": 4.64}, {"charges": "-1/-2", "above_valence_band_eV": 0.88, "below_conduction_band_eV": 4.6}], "capture_of_a_carrier": {"charge_before": -1, "captures": "electron", "zero_phonon_line_eV": 4.6, "relaxation_energy_eV": 1.37, "mean_phonon_energy_meV": 50, "huang_rhys_factor": 27.4, "classical_barrier_to_nonradiative_capture_eV": 1.9, "emission_peak_if_radiative_eV": 3.23, "emission_width_at_300_K_eV": 0.71}}}, "DD-RSH-CAM": {"method": {"name": "DD-RSH-CAM supercell at one k-point, with the atoms relaxed from where r²SCAN left them after a search in PBEsol, and corrected for its size, with r²SCAN's changes of energy in a larger supercell of 200 atoms", "program": "Our DFT code, after the semilocal runs in VASP 6.6.1, with our own scripts for the search, the relaxations and the size correction", "known_error": "As it's run here, against 31 measured levels of 4d and 5d metals on a site (21 in Si or Ge), this method was 0.17 eV off on average, or 13% of the gap (32% at worst), and mostly too high, where guessing mid-gap is 25% off. Any that it didn't find in the gap (6) count as at its edge. That passed our mark. It gave no value for 2 more. The tests of the method as it's run here weren't blind: the calculation, and our rules for which values count, were refined after results on those cases had been seen, though nothing was fitted to them. Localised holes have come out over 1 eV too deep, which for Li in MgO is over 150% of the measured depth."}, "values": {"host_band_gap_eV": 6.42, "stable_charges": [2, 1, -1, -2], "transition_levels": [{"charges": "+2/+1", "above_valence_band_eV": 1.11, "below_conduction_band_eV": 5.31}, {"charges": "+1/-1", "above_valence_band_eV": 1.33, "below_conduction_band_eV": 5.09}, {"charges": "-1/-2", "above_valence_band_eV": 1.45, "below_conduction_band_eV": 4.97}], "further_charges_may_be_stable": true}}}, "formation_energy_from_the_elements_in_mid_gap": {"about": "The guest comes from its element at 0 K, and any atom that it replaces returns to its own, so no compound limits their chemical potentials. The Fermi level is in the middle of HSE06's gap, and each method has its own lowest charge there. The elements have r²SCAN's structures and magnetic orders in each method, but for weak moments and moves worth under 0.05 eV, and any change that r²SCAN found in a larger supercell is added in each. Unless it's noted otherwise, the r²SCAN and rev-vdW-DF2 values are VASP's, shifted by our DFT code's difference from it on single points in r²SCAN. The HSE06 value comes from the same code and supercells as its levels, with no dispersion forces. The rev-vdW-DF2 value comes from single points in VASP on r²SCAN's structures and spins, at each charge within 0.5 eV of the lowest in r²SCAN. HSE06's and rev-vdW-DF2's formation energies haven't been checked against measurements. HSE06's value rests on elemental La, and a hybrid is poorly suited to a metal with partly filled d bands.", "r²SCAN": {"program": "VASP, shifted towards our DFT code", "charge": -2, "energy_eV": 8.3}, "HSE06": {"program": "our DFT code", "charge": -2, "energy_eV": 8.07, "by_charge_with_fermi_level_at_valence_band_top_eV": {"+2": 10.91, "0": 11.83, "−1": 12.67, "−2": 13.55}}, "rev-vdW-DF2": {"program": "VASP, shifted towards our DFT code", "charge": -2, "energy_eV": 7.95}, "agreement": {"on_the_sign": "they agree", "spread_eV": 0.35, "spread_as_percent_of_the_mean_size": 4}}, "explaining_quantities": {"about": "These are for the first supercell, and the charges that came out stable, except those whose energy is only an estimate. Each functional relaxes from the last one's structure, and stops once it's predicted to gain under 8 meV more (16 in r²SCAN, after its first step), so distances may be a few hundredths of an Å off its own minimum, or still the last one's. One k-point can split bonds that should be equal, by as much as 6% for a soft centre in a narrow gap, and so a splitting of that size doesn't show a real distortion. A guest's move off its site may be false too. Orbitals are Kohn–Sham ones at the supercell's one k-point, which misses the band edges, and count from that functional's own valence-band top with no correction for the cell's charge, so they aren't transition levels. The nearest atoms needn't all be bonded.", "host_band_edges_on_r²SCAN's_structure_with_the_mean_potentials_aligned": {"r²SCAN": {"valence_band_top_eV": 0.0, "conduction_band_bottom_eV": 4.39}, "HSE06": {"valence_band_top_eV": -0.78, "conduction_band_bottom_eV": 4.54}}, "host_static_permittivity_in_r²SCAN_principal_values": [26.1, 26.1, 29.2], "r²SCAN": {"moments_and_shares": "within VASP's atomic spheres", "nearest_atoms_of_the_replaced_atom_Å": {"O": [2.52, 2.52, 2.52, 2.68, 2.68, 2.68, 2.68, 2.68, 2.68, 2.84, 2.85, 2.85]}, "by_charge": {"+2": {"is_settled": false, "nearest_atoms_Å": {"O": [2.09, 2.14, 2.16, 2.19, 2.57, 2.63, 2.83, 2.84, 2.9, 3.05], "Al": [2.84, 2.88]}, "guest_off_its_site_Å": 0.58, "largest_move_of_a_host_atom_Å": 1.31, "the_cell's_moment_μB": 0, "highest_filled_orbital": {"eV": -0.14, "percent_on_the_guest": 0}, "lowest_empty_orbital": {"eV": 0.33, "percent_on_the_guest": 36}}, "-1": {"is_settled": false, "nearest_atoms_Å": {"O": [2.14, 2.58, 2.68, 2.69, 2.7, 2.71, 2.73, 2.85, 2.85, 2.85, 2.87, 3.01]}, "guest_off_its_site_Å": 0.18, "largest_move_of_a_host_atom_Å": 0.21, "percent_of_the_trapped_carrier_on_the_guest": 62}, "-2": {"is_settled": false, "nearest_atoms_Å": {"O": [2.59, 2.59, 2.59, 2.75, 2.76, 2.76, 2.76, 2.77, 2.78, 2.89, 2.89, 2.9]}, "guest_off_its_site_Å": 0.01, "largest_move_of_a_host_atom_Å": 0.09, "the_cell's_moment_μB": 0, "highest_filled_orbital": {"eV": 0.24, "percent_on_the_guest": 44}, "lowest_empty_orbital": {"eV": 4.88, "percent_on_the_guest": 0}}}}, "HSE06": {"moments_and_shares": "Hirshfeld's and Voronoi's, in our DFT code", "nearest_atoms_of_the_replaced_atom_Å": {"O": [2.49, 2.49, 2.5, 2.68, 2.68, 2.69, 2.69, 2.69, 2.69, 2.86, 2.88, 2.88]}, "by_charge": {"+2": {"nearest_atoms_Å": {"O": [2.06, 2.09, 2.15, 2.55, 2.65, 2.8, 2.9, 2.91, 3.12], "Al": [2.8, 2.86]}, "guest_off_its_site_Å": 0.64, "largest_move_of_a_host_atom_Å": 1.36, "the_cell's_moment_μB": 0, "highest_filled_orbital": {"eV": -0.14, "percent_on_the_guest": 0}, "lowest_empty_orbital": {"eV": 1.57, "percent_on_the_guest": 37}}, "0": {"nearest_atoms_Å": {"O": [2.06, 2.07, 2.07, 2.08, 2.38, 3.03, 3.04, 3.28, 3.28, 3.29], "Al": [2.78, 2.78]}, "guest_off_its_site_Å": 0.73, "largest_move_of_a_host_atom_Å": 0.32, "the_cell's_moment_μB": 0, "highest_filled_orbital": {"eV": -0.09, "percent_on_the_guest": 1}, "lowest_empty_orbital": {"eV": 1.76, "percent_on_the_guest": 36}}, "-1": {"nearest_atoms_Å": {"O": [2.27, 2.29, 2.3, 2.32, 2.57, 2.9, 2.91, 3.05, 3.11, 3.11], "Al": [2.92, 2.93]}, "guest_off_its_site_Å": 0.46, "largest_move_of_a_host_atom_Å": 0.22, "the_cell's_moment_μB": 1, "moment_on_the_guest_μB": 0.39, "highest_filled_orbital": {"eV": 0.05, "percent_on_the_guest": 6}, "lowest_empty_orbital": {"eV": 1.69, "percent_on_the_guest": 40}}, "-2": {"nearest_atoms_Å": {"O": [2.57, 2.58, 2.58, 2.76, 2.76, 2.77, 2.77, 2.79, 2.8, 2.92, 2.92, 2.93]}, "guest_off_its_site_Å": 0.02, "largest_move_of_a_host_atom_Å": 0.1, "the_cell's_moment_μB": 0, "highest_filled_orbital": {"eV": 0.12, "percent_on_the_guest": 19}, "lowest_empty_orbital": {"eV": 6.09, "percent_on_the_guest": 1}}}}, "DD-RSH-CAM": {"moments_and_shares": "Hirshfeld's and Voronoi's, in our DFT code", "nearest_atoms_of_the_replaced_atom_Å": {"O": [2.5, 2.51, 2.51, 2.68, 2.68, 2.68, 2.69, 2.69, 2.69, 2.86, 2.86, 2.87]}, "by_charge": {"+2": {"nearest_atoms_Å": {"O": [2.21, 2.22, 2.32, 2.32, 2.54, 2.86, 2.92, 2.93, 3.21], "Al": [2.85, 2.9]}, "guest_off_its_site_Å": 0.61, "largest_move_of_a_host_atom_Å": 1.31, "the_cell's_moment_μB": 2, "moment_on_the_guest_μB": 0.55, "highest_filled_orbital": {"eV": -0.06, "percent_on_the_guest": 3}, "lowest_empty_orbital": {"eV": 2.75, "percent_on_the_guest": 23}}, "+1": {"nearest_atoms_Å": {"O": [2.21, 2.23, 2.26, 2.28, 2.58, 2.6, 2.83, 2.87, 2.9, 3.03], "Al": [2.86, 2.88]}, "guest_off_its_site_Å": 0.54, "largest_move_of_a_host_atom_Å": 1.29, "the_cell's_moment_μB": 1, "moment_on_the_guest_μB": 0.49, "highest_filled_orbital": {"eV": -0.03, "percent_on_the_guest": 7}, "lowest_empty_orbital": {"eV": 3.19, "percent_on_the_guest": 50}}, "-1": {"nearest_atoms_Å": {"O": [2.26, 2.67, 2.68, 2.69, 2.73, 2.73, 2.76, 2.82, 2.83, 2.86, 2.86, 3.0]}, "guest_off_its_site_Å": 0.13, "largest_move_of_a_host_atom_Å": 0.12, "the_cell's_moment_μB": 1, "moment_on_the_guest_μB": 0.2, "highest_filled_orbital": {"eV": -0.01, "percent_on_the_guest": 4}, "lowest_empty_orbital": {"eV": 2.75, "percent_on_the_guest": 23}}, "-2": {"nearest_atoms_Å": {"O": [2.59, 2.59, 2.59, 2.76, 2.76, 2.77, 2.77, 2.79, 2.79, 2.91, 2.91, 2.92]}, "guest_off_its_site_Å": 0.01, "largest_move_of_a_host_atom_Å": 0.1, "the_cell's_moment_μB": 0, "highest_filled_orbital": {"eV": 0.05, "percent_on_the_guest": 8}, "lowest_empty_orbital": {"eV": 7.13, "percent_on_the_guest": 1}}}}}, "structure": {"host": {"relaxed_in": "r²SCAN", "relaxed_by": "our DFT code", "cell": {"a": 5.369, "c": 13.111}, "sites": [["La", "6a", 0, 0, 0.25], ["Al", "6b", 0, 0, 0], ["O", "18e", 0.47, 0, 0.25]], "starting_structure": "a measured one from the Crystallography Open Database"}, "defect_in_r²SCAN": {"supercell_vectors_Å": [[-5.369, 3.1, 8.74], [-5.369, -3.1, -8.74], [0.0, -6.199, 8.74]], "the_16_nearest_atoms_from_the_guest_by_charge_Å": {"+2, not settled": [["O", -2.09, 0.01, -0.07], ["O", -0.54, 2.07, 0.07], ["O", -0.56, -2.09, -0.07], ["O", 2.05, 0.14, 0.74], ["O", -0.95, 0.61, 2.31], ["O", -0.91, -0.72, -2.36], ["O", 1.77, 0.83, 2.04], ["Al", -2.11, 1.54, 1.12], ["O", 0.74, 1.56, -2.26], ["Al", -2.1, -1.58, -1.17], ["O", 0.7, -1.65, 2.29], ["O", 1.89, -0.94, -2.21], ["O", 2.08, -2.52, -0.01], ["Al", 0.63, 3.05, -1.12], ["Al", 0.62, -3.08, 1.07], ["Al", 0.59, -0.02, -3.27]], "-1, not settled": [["O", 2.14, 0.0, -0.02], ["O", -0.01, -1.5, 2.11], ["O", -1.46, 2.24, -0.03], ["O", -1.47, -2.26, -0.05], ["O", 1.12, 1.0, 2.25], ["O", 0.0, 1.56, -2.21], ["O", 1.12, -0.96, -2.3], ["O", 1.25, -2.56, -0.09], ["O", -1.62, 0.7, 2.23], ["O", 1.26, 2.56, 0.01], ["O", -1.62, -0.67, -2.27], ["O", -3.01, 0.0, -0.02], ["Al", 2.48, 1.58, 1.07], ["Al", 2.47, -1.56, -1.13], ["Al", -0.18, 0.03, 3.23], ["Al", -0.18, -3.07, 1.04]], "-2, not settled": [["O", -1.29, -2.24, 0.0], ["O", -1.29, 2.25, -0.01], ["O", 2.59, 0.0, 0.0], ["O", 0.15, -1.58, 2.25], ["O", -1.45, -0.66, -2.25], ["O", -1.45, 0.68, 2.25], ["O", 1.31, -0.91, -2.25], ["O", 1.31, 0.94, 2.26], ["O", 0.15, 1.61, -2.26], ["O", -2.89, 0.0, 0.0], ["O", 1.45, -2.51, -0.01], ["O", 1.45, 2.51, 0.0], ["Al", 0.0, -3.07, 1.08], ["Al", -2.65, -1.53, -1.08], ["Al", -2.65, 1.54, 1.08], ["Al", 0.0, 0.01, 3.25]]}}}, "notes": {"on all the methods": ["Charges from +2 to −4 were calculated, in a supercell of 80 atoms whose images lie 10.7 Å apart. There, at one mean-value k-point, away from Γ, VASP relaxed 95 defect structures with PBEsol, and then, with r²SCAN, the best at each charge that the defect held. A relaxation stops, often at its first step in the second functional, once it is predicted to gain under 4 meV more in the first or 8 meV in the second (16 after its first step), and that gain is counted. One that runs out of steps may have up to 50 meV left. The size correction (after Kumagai and Oba) uses a static permittivity of 26 to 29 by axis. Of the structures in PBEsol, 52 began from random distortions, at charges of +2, +1, 0, −1 and −2, and 24 of these came to no usable end. Where PBEsol left other forms near the best there, the lowest few were relaxed in r²SCAN too. Last, eight in PBEsol began from the best structure of a nearby charge. That stage found no clearly lower state that is counted.", "Only the nearest neighbours are listed, so longer bonds may be left out.", "Every value leaves out spin–orbit coupling, which in r²SCAN hardly changes the host's gap.", "The host was relaxed with its symmetry kept. On a coarser k-mesh that both codes took, VASP's gap with the supercell's PAW files differs from our DFT code's in HSE06 by +0.005 eV (+0.1%), and in DD-RSH-CAM by +0.012 eV (+0.2%).", "DD-RSH-CAM's share of exact exchange comes from the electronic permittivity in r²SCAN, and wasn't made self-consistent. Fitted to the screening in the random-phase approximation on r²SCAN's bands, its inverse range is 1.53 Å⁻¹.", "The search can still miss a lower structure. In 91 settled defects of a random sample, twelve further random starting structures at each charge that they held lowered the least energy at some Fermi level by over 0.1 eV in 11, in r²SCAN's first supercell. The median of those falls was 0.4 eV (17% of the gap), and the largest 1.9 eV. Counting unstable charges too, 27 of 424 states fell by over 0.1 eV. This record's values include no such further random structures.", "To scale any error here, 0.1 eV is 1.9% of this crystal's gap in HSE06. The tests and other runs of ours that the methods' notes cite mostly used earlier builds of the programs."], "on r²SCAN": ["Aligned by the mean electrostatic potential, HSE06's valence-band top lies 0.78 eV below r²SCAN's, and its conduction-band bottom 0.14 eV above r²SCAN's, whose gap is 4.39 eV with the supercell's settings. Unless it is said below, a deep level stays put while those edges move, so its depth changes by that edge's shift.", "With r²SCAN, VASP also relaxed the states that are stable or nearly so in a larger supercell, of 200 atoms whose images lie 14.2 Å apart, and corrected them likewise. That changed their energies by −0.27 eV at +2, −0.12 eV at +1, +0.04 eV at −1, +0.06 eV at −1 with the hole trapped, +0.04 eV at −1 with the hole trapped in another way and −0.04 eV at −2. The results include those changes, while the structures and the relaxation that follows a capture are the first cell's. Any other charge takes the change of the nearest one that was repeated without a trapped carrier. Counting from the valence-band top, the first cell alone gave (+2/−1) unsettled at 0.40 eV; (−1/−2) at 1.56 eV.", "The level (0/−1) isn't given: a further hole may well be held like the one before it, but this method can't show how deeply. At the level (−1/−2) the hole is localised on a single Ag (one with 9 O neighbours). Its energy is taken from the orbital that it empties, in the distorted cell with that orbital filled, since r²SCAN would spread it out, and moves with the valence-band top from r²SCAN to HSE06.", "At a charge of −2, it has 12 O at 2.59 to 2.90 Å, where La had 12 O at 2.52 to 2.85 Å. At a charge of +2, it has 8 O at 2.09 to 2.84 Å, where La had 12 O at 2.52 to 2.85 Å (of which 4 O are now 2.90 to 3.33 Å away), and lies 0.6 Å off the site, and one O atom has moved 1.3 Å towards the defect's site, and two O have formed a bond of 1.49 Å. At a charge of −1 the defect has the localised hole. 62% of its orbital is on one Ag, with 21% on one O nearby. The Ag's 9 bonds to O, of 2.59 to 2.78 Å, change by between −0.46 and +0.11 Å. The Ag moves 0.21 Å relative to those neighbours.", "At a charge of −1 the defect can capture an electron from the conduction-band bottom, which frees 3.85 eV. The atoms then move, by 3.1 amu^½ Å in mass-weighted distance, and give 1.04 eV to phonons, so the emission peaks at 2.81 eV. Of that relaxation, 0.39 eV is the correction for the cell's size, mostly for the ions' polarisation beyond it. The motion and its forces are only those within the cell. By the forces that set off that motion, the phonons' mean energy is 56 meV, and so the Huang–Rhys factor is 19. That makes the band 0.57 eV wide at half its height in the cold, and 0.64 eV at 300 K. The two states' parabolas cross 1.9 eV up, which is the classical barrier to capture without light. Any error in HSE06's gap passes into these energies. Stiff modes rule the phonons' mean energy, so the Huang–Rhys factor is a lower bound. This isn't the light of a transition within Ag's own d or f shells, which wasn't calculated. In our tests of an earlier version of this method in GaN, emission peaks were 0.15 to 0.9 eV too low, or 4 to 26% of its gap.", "Where Ag has a partly filled d or f shell, its levels are less sure, since r²SCAN misplaces such a shell. The spin isn't settled, since in the first supercell, with two unpaired electrons the charge of +2 lies only about 0.03 eV higher than with none. Much of the conduction-band bottom lies on La, whose 4f levels r²SCAN misplaces, so the defect's levels are less sure than usual.", "These further numbers aren't settled. A state at a charge of 0 isn't counted, since this method can't put a further, loosely held hole on the same footing as the trapped first one. If it is counted, then by r²SCAN's own states, at +2, +1, 0, −1 and −2, without the trapped one, (+2/0) lies 0.39 eV above the valence-band top, and (0/−1) lies 1.04 eV above the valence-band top.", "By this method a hole also traps itself in the perfect crystal, by 0.36 eV, so no more than the rest of its depth binds it to the defect. Whether a charge more positive than 0 is stable isn't known, since that turns on an energy that this method can't give.", "These numbers aren't settled, and are only for information. The charges that came out stable are +2, −1 and −2. With the Fermi level at the valence-band top, the formation energy came out at 2.50 eV at a charge of +2, 3.33 eV at +1 and 3.99 eV or less at 0. A bound isn't a run's energy, but that of the next charge with a weakly bound carrier added. Counted from the valence-band top, the runs put the level (+2/−1) at 0.51 eV.", "O₂ is taken as no richer than at 1000 K and 1 bar, and all else is at 0 K. With the Fermi level less than 2.58 eV below the conduction-band bottom its energy is below zero, so it would form until it had pushed the Fermi level back.", "HSE06 often makes so wide a gap too narrow, by a few tenths of an eV or, in the widest, by over 2 eV, so levels may lie further from one edge or both than is given, and one just inside the true gap may be missed. The edges' error also passes into the formation energies of charged states, and of those with a shallow or localised carrier.", "The chemical potentials rest on energies at 0 K in r²SCAN, by our DFT code, of the elements, the host and any competing phases, each relaxed within its symmetry and searched for lower magnetic states in small cells. Those phases were picked from lists of known and predicted crystals by earlier calculations and learned potentials' estimates, so one may have been missed. Unmeasured cells that seem to be only the host with a little of the guest weren't counted."], "on HSE06": ["Our DFT code then relaxed the perfect cell and eight of the defect's structures in HSE06, on the same lattice. The perfect cell's atoms moved by up to 0.03 Å, which gained 0.03 eV, and the defect's structures were given the same moves beforehand. The valence-band top and the gap of 5.48 eV are HSE06's by our DFT code for the crystal's own cell, whose atoms were relaxed likewise, but on a k-mesh and with its symmetry kept. That widened the gap by 0.16 eV.", "At each structure's end our DFT code searched for a lower electronic state, with the net spin free. The atoms were held in that search, so it can miss a state that is lower only once they have moved. For the states that count it found none more than 0.03 eV lower.", "At a charge of +2 the defect was also relaxed from the structure and spin that it has in DD-RSH-CAM, which gave no clearly lower state that it holds tightly.", "With r²SCAN, VASP also relaxed the states that are stable or nearly so in a larger supercell, of 200 atoms whose images lie 14.2 Å apart, and corrected them likewise. That changed their energies by −0.27 eV at +2, −0.12 eV at +1, +0.04 eV at −1 and −0.04 eV at −2. HSE06 wasn't run in that cell, and its energies at those charges are given the same changes. Any other charge takes the change of the nearest one that was repeated without a trapped carrier. Where its own hole is spread and not trapped, that state takes the change of the one without it.", "As the Fermi level rises through the gap, the defect's charge goes from +2 to 0, then −1, then −2. (+2/0) lies 0.46 eV above the valence-band top and 5.02 eV below the conduction-band bottom. It takes more than one electron at once, but there the charge +1 lies 0.09 eV higher, so near that a negative U isn't shown. (0/−1) lies 0.84 eV above the valence-band top and 4.64 eV below the conduction-band bottom. (−1/−2) lies 0.88 eV above the valence-band top and 4.60 eV below the conduction-band bottom.", "Counting from the valence-band top, the study from r²SCAN's energies, in HSE06's gap of 5.32 eV on r²SCAN's structure, has (+2/−1) unsettled at 0.51 eV; (−1/−2) at 1.47 eV. That study's energy at a charge of −1 isn't plain r²SCAN's, whose self-interaction tends to spread a carrier. The trapped hole's energy is taken from its orbital, as calculated in the same structure without that carrier. Not all of that study's levels are settled.", "At a charge of −2, it has 12 O at 2.57 to 2.93 Å, where La had 12 O at 2.49 to 2.87 Å. At a charge of −1, with one unpaired electron and 53% of the atoms' spin on one Ag and one O, it has 5 O at 2.27 to 2.57 Å, where La had 12 O at 2.49 to 2.87 Å (of which 7 O are now 2.90 to 3.13 Å away), and lies 0.5 Å off the site. At a charge of 0, it has 5 O at 2.06 to 2.38 Å, where La had 12 O at 2.49 to 2.87 Å (of which 7 O are now 3.03 to 3.38 Å away), and lies 0.7 Å off the site.", "The defect's own relaxation in HSE06 gained 0.12 eV at +2, 0.07 eV at +1, 0.10 eV at 0, 0.03 eV at −1 and 0.01 eV at −2. With self-interaction taken out, the study in r²SCAN traps a hole 1.47 eV from the valence-band top, at a charge of −1. Methods can differ by half an eV or more on such a carrier, even on one structure.", "At a charge of −1 the defect can capture an electron from the conduction-band bottom, which frees 4.60 eV. The atoms then move, by 6.2 amu^½ Å in mass-weighted distance, and give 1.37 eV to phonons, so the emission peaks at 3.23 eV. Of that relaxation, 0.40 eV is the correction for the cell's size, mostly for the ions' polarisation beyond it. The motion and its forces are only those within the cell. By the forces that set off that motion, the phonons' mean energy is 50 meV, and so the Huang–Rhys factor is 27. That makes the band 0.62 eV wide at half its height in the cold, and 0.71 eV at 300 K. The two states' parabolas cross 1.9 eV up, which is the classical barrier to capture without light. Any error in HSE06's gap passes into these energies. Stiff modes rule the phonons' mean energy, so the Huang–Rhys factor is a lower bound. This isn't the light of a transition within Ag's own d or f shells, which wasn't calculated. This hybrid's light, as it's calculated here, wasn't checked against measurement.", "Where Ag has a partly filled d or f shell, its levels are less sure, since its starting structures and spins come from semilocal functionals, and a hybrid too can misplace such a shell. Much of the conduction-band bottom lies on La, whose 4f levels r²SCAN misplaces, so the defect's levels are less sure than usual.", "The charge −1 is stable by only 0.02 eV, which is within this method's error, so it may not be stable at all. HSE06 often makes so wide a gap too narrow, by a few tenths of an eV or, in the widest, by over 2 eV, so levels may lie further from one edge or both than is given, and one just inside the true gap may be missed.", "At a charge of +2, some of the holes are in a bond between the host's own O atoms. In HSE06 the lowest such bond that we found in the perfect crystal, calculated likewise, has its own level (+2/0) 0.11 eV above the valence-band top. To move two of the defect's holes into one far away would cost 0.69 eV at +2."], "on DD-RSH-CAM": ["Our DFT code then relaxed the perfect cell and seven of the defect's structures in DD-RSH-CAM, on the same lattice. The perfect cell's atoms moved by up to 0.02 Å, which gained 0.02 eV, and the defect's structures were given the same moves beforehand. The valence-band top and the gap of 6.42 eV are DD-RSH-CAM's by our DFT code for the crystal's own cell, whose atoms were relaxed likewise, but on a k-mesh and with its symmetry kept. That widened the gap by 0.10 eV. DD-RSH-CAM's share of exact exchange falls from 100% at short range to 23% at long range, which is the inverse of the crystal's electronic permittivity, and is half way between at 0.3 Å.", "At each structure's end our DFT code searched for a lower electronic state, with the net spin free. The atoms were held in that search, so it can miss a state that is lower only once they have moved. For the states that count it found none more than 0.03 eV lower.", "With r²SCAN, VASP also relaxed the states that are stable or nearly so in a larger supercell, of 200 atoms whose images lie 14.2 Å apart, and corrected them likewise. That changed their energies by −0.27 eV at +2, −0.12 eV at +1, +0.04 eV at −1 and −0.04 eV at −2. DD-RSH-CAM wasn't run in that cell, and its energies at those charges are given the same changes. Any other charge takes the change of the nearest one that was repeated without a trapped carrier. Where its own hole is spread and not trapped, that state takes the change of the one without it.", "As the Fermi level rises through the gap, the defect's charge goes from +2 to +1, then −1, then −2. (+2/+1) lies 1.11 eV above the valence-band top and 5.31 eV below the conduction-band bottom. (+1/−1) lies 1.33 eV above the valence-band top and 5.09 eV below the conduction-band bottom. It takes more than one electron at once (negative U), and there the charge 0 lies 0.19 eV higher. (−1/−2) lies 1.45 eV above the valence-band top and 4.97 eV below the conduction-band bottom.", "Counting from the valence-band top, the study from r²SCAN's energies, in HSE06's gap of 5.3 eV, has (+2/−1) unsettled at 0.51 eV; (−1/−2) at 1.47 eV. That puts (−1/−2) 3.85 eV below HSE06's conduction-band bottom. That study's energy at a charge of −1 isn't plain r²SCAN's, whose self-interaction tends to spread a carrier. The trapped hole's energy is taken from its orbital, as calculated in the same structure without that carrier. Not all of that study's levels are settled.", "At a charge of −2, it has 12 O at 2.59 to 2.92 Å, where La had 12 O at 2.51 to 2.86 Å. At a charge of −1, with one unpaired electron and 60% of the atoms' spin on one O, it has 12 O at 2.26 to 3.00 Å, where La had 12 O at 2.51 to 2.86 Å. At a charge of +1, with one unpaired electron and 48% of the atoms' spin on one Ag, it has 8 O at 2.21 to 2.87 Å, where La had 12 O at 2.51 to 2.86 Å (of which 4 O are now 2.90 to 3.33 Å away), and lies 0.5 Å off the site, and one O atom has moved 1.3 Å off its site, and two O have formed a bond of 1.46 Å.", "At a charge of 0 it can rearrange, but the best such structure that was found misses being stable by 0.19 eV where it comes nearest: it has 5 O at 2.05 to 2.38 Å, where La had 12 O at 2.51 to 2.86 Å (of which 7 O are now 3.04 to 3.42 Å away), and lies 0.7 Å off the site.", "The defect's own relaxation in DD-RSH-CAM gained 0.23 eV at +2, 0.11 eV at +1, 0.18 eV at 0, 0.12 eV at −1 and 0.01 eV at −2. With self-interaction taken out, the study in r²SCAN traps a hole 1.47 eV from the valence-band top, at a charge of −1. Methods can differ by half an eV or more on such a carrier, even on one structure.", "The following capture's numbers are only for information, and aren't settled, since one of its two states isn't counted as stable. At a charge of +1 the defect can capture an electron from the conduction-band bottom, which frees 4.90 eV. The atoms then move, by 13.9 amu^½ Å in mass-weighted distance, and give 1.52 eV to phonons, so the emission peaks at 3.38 eV. Of that relaxation, 0.42 eV is the correction for the cell's size, mostly for the ions' polarisation beyond it. The motion and its forces are only those within the cell. Any error in DD-RSH-CAM's gap passes into these energies. So this capture's relaxation probably includes a step from one well to another, which one pair of parabolas doesn't describe, and no phonon energy, Huang–Rhys factor, barrier or width is given. This capture is at the level (+1/0), 1.52 eV above the valence-band top and 4.90 eV below the conduction-band bottom. That isn't among the levels above, since the state at a charge of 0 misses being stable by 0.19 eV where it comes nearest. In that state, it has 5 O at 2.05 to 2.38 Å, where La had 12 O at 2.51 to 2.86 Å (of which 7 O are now 3.04 to 3.42 Å away), and lies 0.7 Å off the site.", "Where Ag has a partly filled d or f shell, its levels are less sure, since its starting structures and spins come from semilocal functionals, and a hybrid too can misplace such a shell. Much of the conduction-band bottom lies on La, whose 4f levels r²SCAN misplaces, so the defect's levels are less sure than usual.", "In our tests on oxides of Zn, Cd or main-group metals, DD-RSH-CAM's gap was usually wider than the measured one, in nine of them by 0.7 eV on average. So this gap may be too wide, and levels may lie nearer one edge or both than is given.", "The search didn't go past a charge of +2, at which two O are bonded to each other. Such a state can often take a further hole, so a higher charge may be stable.", "The search can miss holes that are trapped on separate anions, and the hybrid was given a further start for them only where its notes say so, on one choice of atoms. So a state with several holes may lie lower than any here, by some tenths of an eV or more, which would move or add levels on the valence band's side."]}, "run_times": ["HSE06 single point, with a search for lower states, in our DFT code, 2 runs (80 atoms): 111 to 240 s each on 8 vCPUs (AMD EPYC).", "HSE06 relaxation, with a search for lower states, in our DFT code, 9 runs (80 atoms): 300 to 1,471 s each on 8 vCPUs (AMD EPYC, Intel Xeon).", "HSE06 band edges of the host in our DFT code (10 atoms): 9 s on 16 vCPUs (AMD EPYC).", "HSE06 relaxation of the host's own cell in our DFT code (10 atoms): 35 s on 8 vCPUs (Intel Xeon).", "HSE06 band edges of the host in our DFT code (10 atoms): 36 s on 8 vCPUs (Intel Xeon).", "DD-RSH-CAM single point, with a search for lower states, in our DFT code, 2 runs (80 atoms): 220 to 349 s each on 8 vCPUs (AMD EPYC, Intel Xeon).", "DD-RSH-CAM relaxation, with a search for lower states, in our DFT code, 9 runs (80 atoms): 354 to 2,681 s each on 8 vCPUs (AMD EPYC, Intel Xeon).", "DD-RSH-CAM band edges of the host in our DFT code (10 atoms): 19 s on 16 vCPUs (AMD EPYC).", "DD-RSH-CAM relaxation of the host's own cell in our DFT code (10 atoms): 54 s on 8 vCPUs (Intel Xeon).", "DD-RSH-CAM band edges of the host in our DFT code (10 atoms): 38 s on 8 vCPUs (AMD EPYC).", "HSE06 single point of a reference in our DFT code, 2 runs (1 to 4 atoms): 16 to 67 s each on 8 vCPUs (AMD EPYC).", "r²SCAN single point, with a search for lower states, in our DFT code, 4 runs (80 atoms): 42 to 92 s each on 8 vCPUs (AMD EPYC, Intel Xeon).", "r²SCAN single point of a reference in our DFT code, 2 runs (1 to 4 atoms): 4 to 5 s each on 8 vCPUs (AMD EPYC)."]}